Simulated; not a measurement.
{"formula": "La2RhZnIn", "space_group": "P2_1/m", "property": "electric field gradients and quadrupole couplings", "method": {"name": "r²SCAN", "program": "dft", "known_error": "In our tests on 74 crystals, 83 quadrupole couplings of various elements lay typically 10% from the measured ones, and within 25% four times in five, though small ones can be far off."}, "notes": ["The gradients are for atoms at rest. Vzz is the tensor's principal value of largest size. A coupling is the size of eQVzz/h, for the isotope's tabulated quadrupole moment Q (Stone, IAEA, INDC(NDS)-0833, 2021). A site's number counts its element's sites in the structure's order.", "Spin–orbit coupling is left out, which can move the gradients at and beside In. In our tests it moved some heavy elements' by next to nothing, and Bi's in Bi₂Se₃ by over half."], "caution": "Some of these results are doubtful; see the notes after them.", "structure": {"cell": {"a": 7.254, "b": 4.582, "c": 8.061, "beta": 107.26}, "sites": [["La", "2e", 0.143, 0.25, 0.3427], ["La", "2e", 0.2723, 0.25, 0.946], ["Rh", "2e", 0.8818, 0.25, 0.9117], ["Zn", "2e", 0.5552, 0.25, 0.6785], ["In", "2e", 0.6603, 0.25, 0.3493]], "relaxed_in": "r²SCAN", "starting_structure": "a calculated one from the Alexandria database"}, "values": {"sites": {"La1": {"Vzz_1e21_V_per_m2": 5.34, "asymmetry": 0.91, "isotope": "139La", "quadrupole_coupling_size_MHz": 26.6, "highest_NQR_line_MHz": 5.19}, "La2": {"Vzz_1e21_V_per_m2": 11.1, "asymmetry": 0.04, "isotope": "139La", "quadrupole_coupling_size_MHz": 55.2, "highest_NQR_line_MHz": 11.8}, "Rh": {"Vzz_1e21_V_per_m2": 10.9, "asymmetry": 0.91}, "Zn": {"Vzz_1e21_V_per_m2": -3.63, "asymmetry": 0.97, "isotope": "67Zn", "quadrupole_coupling_size_MHz": 10.7, "highest_NQR_line_MHz": 2.85}, "In": {"Vzz_1e21_V_per_m2": 4.24, "asymmetry": 0.06, "Vzz_axis": "towards a neighbouring Zn", "isotope": "115In", "quadrupole_coupling_size_MHz": 79.2, "highest_NQR_line_MHz": 13.2}}}, "ground_state": {"method": "r²SCAN", "program": "dft", "energy_above_hull_meV_per_atom": 51, "magnetic_order": "none"}, "notes_on_the_results": {"notes": ["By Löwdin's projections, In's p orbital along the axis of Vzz holds 0.89 electrons, and the two across it 0.94 each on average. These counts move charge from anions to cations, so they compare only between sites with like neighbours, and to about 0.03 electron. In our tests an imbalance of under 0.2 electron followed the gradient poorly.", "At La1, La2, Rh and Zn, a coarser mesh of k-points may change the gradient by up to a quarter, or by 0.04 × 10²¹ V/m² where it is small.", "Where the asymmetry is near 1, Vzz's sign and axis say little."]}, "run_times": {"this_property": ["r²SCAN single point with electric field gradients, 2 runs (10 atoms): 26 s (756 k-points) and 69 s (1,540 k-points) on 16 vCPUs.", "r²SCAN single point (10 atoms, 336 k-points): 23 s on 16 vCPUs (AMD EPYC).", "Together these used 31 vCPU-minutes."]}}